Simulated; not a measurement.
{"formula": "SrZnV2O7", "space_group": "P2_1/c", "property": "electronic permittivity and Born charges", "method": {"name": "HSE06 perturbation theory, with the ions held, on the structure from r²SCAN", "program": "dft", "known_error": "In our tests of HSE06 on 19 crystals without moments, the electronic permittivity was typically 2% from the measured one, and at worst 35% too low."}, "notes": ["The indices and the reflectance, at normal incidence, hold well below the gap and above the vibrations, and the polarisability is by Clausius and Mossotti's relation. A single permittivity is a mean over directions, and the single index and the reflectance follow from the mean electronic permittivity. The principal indices are listed lowest first, and the birefringence is their spread.", "Tensors have x along a and y in the plane of a and b, and a Born tensor is that of the atom at its site's listed position, with a row for each direction of the field. An element's sites are numbered in the structure's order.", "The structure's stability wasn't tested in HSE06.", "The remaining notes are on the crystal's structure and ground state.", "In our tests on thirteen oxides of pentavalent V, the gap in r²SCAN was from 13% narrower than the measured one to 30% wider, and more often wider."], "values": {"electronic_permittivity": 3.62, "refractive_index": 1.9, "principal_refractive_indices": [1.881, 1.89, 1.94], "birefringence": 0.059, "reflectance_below_the_gap": 0.097, "electronic_polarisability_Å3_per_formula_unit": 16.4, "electronic_permittivity_tensor": [[3.54, 0, -0.01], [0, 3.76, 0], [-0.01, 0, 3.57]], "born_charges_e": [{"site": "Sr", "mean": 2.81, "tensor": [[2.75, -0.02, 0.07], [-0.11, 3.1, 0.07], [0.04, 0.22, 2.58]]}, {"site": "Zn", "mean": 2.75, "tensor": [[2.62, 0.07, 0.04], [0.06, 3.22, -0.4], [0.12, -0.44, 2.42]]}, {"site": "V1", "mean": 3.88, "tensor": [[3.7, -0.23, -0.2], [-0.05, 4.03, 0.11], [-0.11, -0.63, 3.91]]}, {"site": "V2", "mean": 3.95, "tensor": [[3.78, -0.15, 0.06], [0.36, 3.73, -0.83], [0, 0.01, 4.33]]}, {"site": "O1", "mean": -2.06, "tensor": [[-2.5, -1.14, -0.81], [-0.93, -2.16, -0.51], [-0.73, -0.68, -1.51]]}, {"site": "O2", "mean": -1.83, "tensor": [[-1.48, -1.14, -0.28], [-0.95, -2.79, -0.39], [-0.22, -0.04, -1.21]]}, {"site": "O3", "mean": -1.96, "tensor": [[-1.23, -0.67, 0.8], [-0.47, -2.52, 1.07], [0.63, 1.17, -2.14]]}, {"site": "O4", "mean": -1.97, "tensor": [[-1.54, 0.93, 0.65], [1.2, -2.81, -0.82], [0.64, -0.83, -1.55]]}, {"site": "O5", "mean": -2.11, "tensor": [[-0.99, -0.1, 0.99], [-0.17, -1.16, 0.56], [1.07, 0.45, -4.18]]}, {"site": "O6", "mean": -1.61, "tensor": [[-2.24, 1.05, -0.35], [0.97, -1.69, 0.22], [-0.31, 0.19, -0.89]]}, {"site": "O7", "mean": -1.86, "tensor": [[-2.88, 0.22, -0.97], [0.22, -0.95, 0.24], [-1.13, 0.3, -1.75]]}]}, "structure": {"cell": {"a": 7.443, "b": 6.67, "c": 13.38, "beta": 117.52}, "sites": [["Sr", "4e", 0.2281, 0.1494, 0.4766], ["Zn", "4e", 0.2093, 0.1088, 0.7329], ["V", "4e", 0.2177, 0.6553, 0.4614], ["V", "4e", 0.3059, 0.5895, 0.7204], ["O", "4e", 0.0168, 0.6789, 0.9202], ["O", "4e", 0.1696, 0.6978, 0.1938], ["O", "4e", 0.2004, 0.0278, 0.8703], ["O", "4e", 0.2283, 0.0872, 0.2819], ["O", "4e", 0.2541, 0.5068, 0.5805], ["O", "4e", 0.4146, 0.698, 0.9927], ["O", "4e", 0.4416, 0.132, 0.6999]], "relaxed_in": "r²SCAN", "starting_structure": "a calculated one from the Materials Project"}, "ground_state": {"method": "r²SCAN", "program": "dft", "energy_above_hull_meV_per_atom": 0, "magnetic_order": "none"}, "run_times": {"this_property": ["HSE06 single point (44 atoms, 9 k-points): 26 s on 16 vCPUs (AMD EPYC).", "HSE06 DFPT permittivity and Born charges with their ground state (44 atoms, 9 k-points, further k-points of its own for the field's response): 2.0 min on 32 vCPUs (AMD EPYC).", "Together these used 71 vCPU-minutes."]}}